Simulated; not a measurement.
{"formula": "LiPd7", "space_group": "Fm-3m", "property": "orbital make-up of the electronic states", "method": {"name": "r²SCAN, with Löwdin's projections of the states", "program": "our DFT code", "known_error": "In our tests on 61 crystals, our DFT code and VASP agreed within 0.05 eV on a centre and 1 point on a share nine times in ten, but another choice of orbitals often changes a share by 10 to 60% of itself, and typically moves a centre by 0.1 eV, or by 0.3 for an early metal's d and 0.7 for a metal's p."}, "notes": ["Our DFT code projects the states on free atoms' orbitals, made orthogonal by Löwdin's method, and our own script averages over energy, so counts and shares are approximate.", "A shell's centre is the mean energy of the middle 80% of its filled states, over all its element's atoms, and its marks are the means around their 10% and 90% points. Its count includes its share of the bonds, so a formally empty shell has one too.", "Energies are from the Fermi level, and states are counted down to −12 eV. A shell may have gaps between its marks, so its centre is a mean and needn't be a level. Weight in a distant band can pull a mark far out, and the centre too.", "Densities of states are of both spins, and are converged to about 5%, except beside narrow peaks and in dips. Those at the Fermi level are averaged over about 0.1 eV, so beside a steep edge they take in its tail.", "The rest of the states lies in shells that aren't named, such as most elements' outer s, or in no orbital, as between the atoms. Most metals' empty p shells aren't projected on, so their neighbours' counts and shares take in part of that weight."], "caution": "The crystal's structure or ground state is in some doubt; see the notes after the results.", "values": {"filled_shells": {"Pd 4d": {"electrons_per_atom": 9.3, "centre_eV": -2.59, "lower_mark_eV": -4.6, "upper_mark_eV": -0.7}}, "states_at_the_fermi_level_per_eV_per_atom": 1.12, "mean_states_per_eV_per_atom_in_ranges_from_the_fermi_level": {"−1.5 to 0 eV": 1.59, "−0.3 to 0 eV": 1.29, "0 to 0.3 eV": 0.9, "0 to 1.5 eV": 0.4}, "shares_at_the_fermi_level_percent": {"Pd 4d": 92, "the rest": 8}, "states_at_the_fermi_level_per_eV_per_atom_of_its_element": {"Pd 4d": 1.18}}, "structure": {"cell": {"a": 7.756}, "sites": [["Li", "4a", 0, 0, 0], ["Pd", "4b", 0.5, 0.5, 0.5], ["Pd", "24d", 0, 0.25, 0.25]], "relaxed_in": "r²SCAN", "starting_structure": "a calculated one from the Materials Project"}, "ground_state": {"method": "r²SCAN", "program": "our DFT code", "energy_above_hull_meV_per_atom": 0, "magnetic_order": "ferromagnetic", "kind_of_order_is_decided_in_this_method": false}, "notes_on_the_results": {"notes": ["Within 1.5 eV of the Fermi level the density of states, per eV and atom and averaged over about 0.1 eV, is highest (2.20) at the lower end of that range. Within 1.5 eV of the Fermi level it is lowest (0.21) at +0.95 eV.", "The remaining notes are on the crystal's structure and ground state.", "The magnetic order is undecided, since the lowest states are too close to rank with confidence. DFT often gives a metal weak moments that the real one lacks, so this one's may not be real."]}, "run_times": {"this_property": ["Our DFT code, r²SCAN single point with density of states, 2 runs (8 atoms, 15×15×15 k-mesh for the density of states, spin-polarised): 12 s (8×8×8 k-mesh) and 33 s (12×12×12 k-mesh) on 16 vCPUs (AMD EPYC)."]}}